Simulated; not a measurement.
{"formula": "Cs2ScInI6", "space_group": "Fm-3m", "property": "relaxed structure and formation energy", "method": {"name": "r²SCAN+rVV10", "program": "our DFT code"}, "notes": ["A learned potential took the relaxation's first steps, and DFT finished it. No distortion of lower symmetry was looked for, except any that an order of spins or orbitals brings, so the crystal may be unstable against one.", "The values with spin–orbit coupling rest on a further run, with no atom moved. All the others leave it out. In our tests on six compounds, our DFT code and VASP differed by 0.01 eV per atom on average in the coupling's effect on the formation energy.", "The hull is built from a list of measured and predicted phases of these elements, in the same method. Most of those were relaxed by a learned potential and then loosely by DFT, which in a few left the potential's cell as it was.", "In our tests the cohesive energies of 22 transition metals missed by 0.4 eV per atom on average, and a compound carries its elements' errors in proportion.", "The formation energy is relative to bcc Cs, hcp Sc (ferromagnetic in r²SCAN+rVV10, unlike the real metal; the moments lower that metal by about 40 meV per Sc atom), fcc In and solid I₂.", "Our list of phases has no other structure of this formula, so none was compared.", "The relaxed crystal is itself among the listed phases, one from the Materials Project.", "The gap of a halide in r²SCAN+rVV10 is typically 25 to 35% too narrow, by our tests."], "values": {"formation_energy_eV_per_atom": -1.385, "energy_above_hull_meV_per_atom": 46, "cohesive_energy_eV_per_atom": 3.1, "band_gap_eV": 1.87, "gap_is_direct": false, "least_direct_gap_eV": 1.89, "density_g_per_cm3": 4.34, "volume_Å3_per_atom": 45.46, "magnetic_order": "none", "formation_energy_with_spin_orbit_eV_per_atom": -1.369, "band_gap_with_spin_orbit_eV": 1.8, "least_direct_gap_with_spin_orbit_eV": 1.82, "dimensions_of_bonding": 3, "is_polar": false, "nearest_neighbours_Å": {"Sc–I": 2.87, "In–I": 3.23, "Cs–I": 4.32}, "neighbours": {"Cs": "12 I at 4.32 Å [CsI₁₂ cuboctahedron]", "Sc": "6 I at 2.87 Å [ScI₆ octahedron]", "In": "6 I at 3.23 Å [InI₆ octahedron]", "I": "1 Sc at 2.87 Å, 1 In at 3.23 Å (Sc–I–In 180°) and 4 Cs at 4.32 Å"}, "lowest_mixture_of_other_formulas": [{"formula": "Cs3Sc2I9", "space_group": "P6_3/mmc", "share_of_atoms": 0.467, "formation_energy_eV_per_atom": -1.636, "structure_is_from": "the Materials Project"}, {"formula": "Cs3ScI6", "space_group": "P4_2/m", "share_of_atoms": 0.333, "formation_energy_eV_per_atom": -1.688, "structure_is_by_analogy": true}, {"formula": "InI", "space_group": "Cmcm", "share_of_atoms": 0.2, "formation_energy_eV_per_atom": -0.522, "structure_is_from": "the Materials Project"}], "energy_above_that_mixture_meV_per_atom": 46}, "structure": {"cell": {"a": 12.206}, "sites": [["Cs", "8c", 0.25, 0.25, 0.25], ["Sc", "4a", 0, 0, 0], ["In", "4b", 0.5, 0.5, 0.5], ["I", "24e", 0.2355, 0, 0]], "relaxed_in": "r²SCAN+rVV10", "before_relaxation": {"source": "a calculated one from the Materials Project", "space_group": "Fm-3m", "cell": {"a": 12.502}, "sites": [["Cs", "8c", 0.25, 0.25, 0.25], ["Sc", "4a", 0, 0, 0], ["In", "4b", 0.5, 0.5, 0.5], ["I", "24e", 0.2323, 0, 0]]}}, "notes_on_the_results": {"notes": ["Through its 6 I, Sc shares corners with 6 In. Through its 6 I, In shares corners with 6 Sc. That count leaves out Cs.", "No moments survive from a start with parallel spins.", "The band gap is indirect, from L to X. The least direct gap lies at L."], "on_the_method": {"known_error": "On compounds with a large volume per atom in our tests, it missed measured formation enthalpies by 0.06 eV per atom and volumes by 1.7% on average. Its competing phases and elements may have used any of our builds. Put on one zero, their energies agreed within 0.13 meV per atom in nine of ten, but about one magnetic run in fifty ended in another state."}}, "run_times": {"relaxation_and_ground_state": ["Our DFT code, r²SCAN+rVV10 single point, 2 runs (10 atoms): 7 s (16 k-points) and 14 s (3×3×3 k-mesh, spin-polarised) on 4 vCPUs (Intel Xeon).", "Our DFT code, r²SCAN+rVV10 relaxation (10 atoms, 3×3×3 k-mesh, 5 steps): 21 s on 4 vCPUs (Intel Xeon).", "Our DFT code, r²SCAN+rVV10 relaxation (10 atoms, 5×5×5 k-mesh, 2 steps): 5 s on 16 vCPUs (Intel Xeon).", "Our DFT code, r²SCAN+rVV10 single point with band energies, 2 runs (10 atoms, 3×3×3 k-mesh): 17 s (bands at 20 k-points) and 22 s (bands at 22 k-points) on 4 vCPUs (Intel Xeon).", "Our DFT code, r²SCAN+rVV10+SOC single point with band energies (10 atoms, 16 k-points, bands at 7 k-points): 8 s on 16 vCPUs (AMD EPYC).", "Together these used 8.9 vCPU-minutes."]}}